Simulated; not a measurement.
{"material": "amorphous Sb₁₆Ge₁₄Se₅₃Te₁₇", "family": "selector and phase-change alloys", "design": {"base": "Se", "second": "Ge", "second_percent": 14, "third": "Te", "third_percent": 17, "fourth": "Sb", "fourth_percent": 16}, "nominal_atomic_percent": {"Ge": 14.0, "Sb": 16.0, "Se": 53.0, "Te": 17.0}, "method": "A learned potential (a NEP) cooled 6 melts of about 100 atoms (starting temperature 1200 K) at 0.7 K/ps, under 0.3 GPa, and another, PET-MAD, annealed them. r²SCAN+rVV10 then relaxed each glass's atoms and volume at 0 K. The melts were cooled under a load, which was chosen to bring six trial glasses near their measured densities. So fast a quench leaves more disorder than a real glass has, and the composition may really crystallise or unmix. VASP then calculated the cells in r²SCAN+rVV10 at one k-point, without spin. A cell counts as relaxed if no force is over 0.15 eV/Å. A learned potential proposes how the ions follow a strain or a field, and directions in which it slides are pinned. That can leave one cell's modulus a fifth too high. The moduli are Voigt's averages, an upper bound. Neighbours are counted within 0.4 Å of the sum of their covalent radii but not across four-membered rings, and their means are over the atoms. The mean bond length averages each kind of bond's median. The formation energy is from the elements' crystals and molecules, whose runs had their own cutoff and k-meshes, with no correction. The electrons' responses are plain r²SCAN's. The spectrum is of independent electrons on a finer mesh, with the empty bands raised by HSE06's shift. Tauc's line is fitted where α is 100,000 to 400,000 per cm. The index is at 1550 nm, from that spectrum alone. The index leaves out the defects' absorption, below the Tauc gap or under 0.25 eV in r²SCAN. A nearly gapless cell's index can be a fifth from the others'.", "check_against_measurements": {"summary": "Against measurements on chalcogenide films and glasses, this method's mean error, and its root-mean-square error in a change, were: density 3% low and 4% (32 cases, and 1 with no value); Young's modulus 14% low and 20% (32 cases); index 7% high and 11% (18 cases); dielectric constant κ 4% high and 24% (8 cases, and 2 with no value); Tauc gap 22% low and 29% (27 cases). Over amorphous materials of all sorts, they were 1% high and 2% for 50 bond lengths, and 1% high and 13% for 53 coordination numbers. Between like materials the Tauc gap did no better than predicting no change. There were too few cases to judge dielectric constant κ. No formation energy or thermal conductivity was compared.", "properties": {"density": {"bar": "met", "least_change_taken_as_resolved": "10%"}, "Young's modulus": {"bar": "missed, with an error in a change of 20%, against a bar of 13% and 44% for predicting no change", "least_change_taken_as_resolved": "22%"}, "refractive index": {"bar": "missed, with an error in a change of 11%, against a bar of 3.5% and 22% for predicting no change", "least_change_taken_as_resolved": "13%"}, "mean bond length": {"bar": "missed, with an error in a change of 2.7% among films, against a bar of 2% and 22% for predicting no change", "least_change_taken_as_resolved": "4%"}, "mean coordination number": {"bar": "missed, with an error in a change of 13% (15% among films), against a bar of 10% and 69% for predicting no change", "least_change_taken_as_resolved": "17%"}}, "failed": {"Tauc gap, between like materials": "an error in a change of 29%, against a bar of 9% and 24% for predicting no change"}}, "remarks": ["Tauc's line is fitted to the cells' mean r²SCAN spectrum of independent electrons, raised by that much, where α is 100,000 to 400,000 cm⁻¹."], "density_g_per_cm3": {"mean": 4.885, "standard_error": 0.026, "cells": 6}, "youngs_modulus_gpa": {"mean": 17.299, "standard_error": 1.242, "cells": 6}, "refractive_index": {"mean": 3.118, "standard_error": 0.056, "cells": 4}, "static_dielectric_constant": {"mean": 17.426, "standard_error": 1.432, "cells": 4}, "tauc_gap_ev": {"mean": 1.167, "standard_error": 0.069, "cells": 4}, "mean_coordination": {"mean": 2.503, "standard_error": 0.014, "cells": 6}, "mean_bond_length_angstrom": {"mean": 2.547, "standard_error": 0.004, "cells": 6}, "formation_energy_ev_per_atom": {"mean": -0.134, "standard_error": 0.003, "cells": 6}, "reuss_lower_bound_on_youngs_modulus_gpa": 15.324, "neighbours": {"Ge": {"Se": {"number": 3.726, "median_distance_angstrom": 2.382}, "Te": {"number": 0.262, "median_distance_angstrom": 2.622}}, "Sb": {"Se": {"number": 2.646, "median_distance_angstrom": 2.634}, "Te": {"number": 0.479, "median_distance_angstrom": 2.88}}, "Se": {"Ge": {"number": 0.984, "median_distance_angstrom": 2.382}, "Sb": {"number": 0.799, "median_distance_angstrom": 2.634}, "Te": {"number": 0.214, "median_distance_angstrom": 2.573}}, "Te": {"Ge": {"number": 0.216, "median_distance_angstrom": 2.622}, "Sb": {"number": 0.451, "median_distance_angstrom": 2.88}, "Se": {"number": 0.667, "median_distance_angstrom": 2.573}, "Te": {"number": 0.882, "median_distance_angstrom": 2.797}}}, "spectrum": {"note": "Near and below the gap it includes the defect states that so fast a quench leaves.", "photon_energy_ev": [0.2, 0.7, 1.2, 1.7, 2.2, 2.7, 3.2, 3.7, 4.2], "epsilon_2": [0.0, 0.001, 0.854, 2.945, 5.894, 8.72, 10.328, 10.66, 10.022]}, "notes_on_the_results": {"remarks": ["HSE06's highest filled and lowest empty levels at Γ, which may be a defect's, lie 0.92, 1.06, 1.06, 1.37 eV apart in the cells. It puts the six levels on each side of the gap 0.43 eV further apart, on average, than r²SCAN does.", "The cells' own indices are 3.111, 3.179, 3.216, 2.959, and those cells' mean density is 4.897 g/cm³."]}, "run_times": ["melt and quench on a learned NEP in LAMMPS, and an anneal on PET-MAD-S 1.6, 6 runs (100 atoms): 1,089 to 1,115 s each on 4 vCPUs (AMD EPYC).", "r²SCAN+rVV10 relaxation in VASP, 6 runs (100 atoms): 415 to 1,372 s each on 16 vCPUs (AMD EPYC, Intel Xeon).", "r²SCAN response to a field in VASP, 4 runs (100 atoms): 1,643 to 2,824 s each on 16 vCPUs (AMD EPYC, Intel Xeon).", "r²SCAN+rVV10 force constants in VASP, 4 runs (100 atoms): 646 to 887 s each on 16 vCPUs (AMD EPYC).", "r²SCAN+rVV10 elastic constants in VASP, 6 runs (100 atoms): 925 to 1,390 s each on 16 vCPUs (AMD EPYC, Intel Xeon).", "HSE06 levels in VASP, 4 runs (100 atoms): 171 to 228 s each on 16 vCPUs (AMD EPYC, Intel Xeon).", "r²SCAN optical spectrum in VASP, 4 runs (100 atoms): 361 to 761 s each on 16 vCPUs (AMD EPYC)."]}